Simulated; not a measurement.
{"formula": "Ca2Fe2O5", "space_group": "Fmmm", "property": "Bader charges", "method": {"name": "r²SCAN+U (U = 2.5 eV on Fe), with Bader's analysis of the density", "program": "our DFT code", "known_error": "In our tests on over 100 crystals, our DFT code's and VASP's mean charges of an element differed by 0.01 e in the median, and by about 0.3 e at most, in perchlorates, where our DFT code's match a calculation with all the electrons."}, "notes": ["Sites are numbered by element in the order of the structure's list, and are given only where an element's atoms differ by 0.05 e or more.", "A Bader charge is not an oxidation state: in a salt it's usually smaller, and in an alloy it also counts how the atoms share the space.", "Our own script averages the atoms' charges, and gives any maximum of the density on a bond between two like atoms of a non-metal or metalloid to those atoms.", "The remaining notes are on the crystal's structure and ground state.", "In our tests on oxides, the gap in r²SCAN with a U missed measured ones by 0.5 eV on average, and was about as often too wide as too narrow.", "r²SCAN+U can choose the wrong magnetic order, or give one to a crystal that really has none."], "structure": {"cell": {"a": 7.761, "b": 7.92, "c": 14.671}, "sites": [["Ca", "16m", 0, 0.2218, 0.1441], ["Fe", "8d", 0.25, 0, 0.25], ["Fe", "8g", 0.3177, 0, 0], ["O", "8f", 0.25, 0.25, 0.25], ["O", "8h", 0, 0.3305, 0], ["O", "8i", 0, 0, 0.2704], ["O", "16n", 0.2011, 0, 0.1093]], "relaxed_in": "r²SCAN+U (U = 2.5 eV on Fe)", "starting_structure": "a calculated one from the Alexandria database"}, "values": {"mean_charges_e": {"Ca": 1.59, "Fe": 1.81, "O": -1.36}, "charges_of_unlike_sites_e": {"Fe1": 1.88, "Fe2": 1.75, "O1": -1.39, "O2": -1.36, "O3": -1.38, "O4": -1.34}, "mean_basin_volumes_Å3": {"Ca": 11.7, "Fe": 8.7, "O": 14.4}}, "ground_state": {"method": "r²SCAN+U", "program": "our DFT code", "energy_above_hull_meV_per_atom": 18, "magnetic_order": "antiferromagnetic"}, "notes_on_the_results": {"notes": ["The remaining notes are on the crystal's structure and ground state.", "The crystal lies 18 meV per atom above another structure of this formula, a measured one (COD 7229416) in space group Pnma."]}, "run_times": {"this_property": ["Our DFT code, r²SCAN+U single point with Bader charges (36 atoms, 100 k-points, spin-polarised): 74 s on 16 vCPUs (AMD EPYC)."]}}